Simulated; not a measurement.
{"formula": "Zr3C2N", "space_group": "P-3m1", "property": "electron–phonon coupling and superconductivity", "method": {"name": "Harmonic phonons and their coupling to the electrons by linear response in r²SCAN, without spin–orbit coupling, and then the isotropic Eliashberg equations, with an assumed μ* of 0.13, the conventional value (arXiv:cond-mat/9604124), which we take at the phonons' root mean square energy", "program": "dft", "known_error": "In our tests on 39 superconductors it gave 0.3 to 5.5 times the measured transition temperature, and typically 1.3 times, on 20 its λ was typically 1.5 times the value inferred from experiment, and a few metals that hardly superconduct, or don't, got transitions of up to 12 K."}, "notes": ["The mesh of phonons stands for a supercell 14 Å wide. The electrons' smearing of 0.4 eV, with which the phonons were calculated, can hide a weak charge-density wave. For the sums over the Fermi surface, the phonons and their coupling were interpolated onto a much denser mesh.", "With an eighth of the points on the mesh for the Fermi surface, λ comes out within 1%. The full mesh's density of states is within 3% of the converged one. The phonons' own mesh wasn't refined. At q = (0, 0, 0.5) and q = (0.5, 0, 0.5) in the reciprocal axes of the cell that is given, where a distortion would double the primitive cell, the phonons are merely interpolated, so an instability there could be missed.", "A transition temperature of zero means that none was found down to 0.1 K."], "structure": {"cell": {"a": 3.304, "c": 8.099}, "sites": [["Zr", "1a", 0, 0, 0], ["Zr", "2d", "1/3", "2/3", 0.3298], ["C", "2d", "1/3", "2/3", 0.8277], ["N", "1b", 0, 0, 0.5]], "relaxed_in": "r²SCAN", "starting_structure": "a calculated one from the Open Quantum Materials Database"}, "values": {"electron_phonon_coupling_lambda": 0.31, "lambda_by_the_element_that_moves": {"Zr": 0.15, "C": 0.11, "N": 0.05}, "three_lowest_branches_share_of_lambda_percent": 13, "most_strongly_coupled_share_of_the_zone_that_gives_half_of_lambda_percent": 41, "superconducting_temperature_K": 0.0, "superconducting_temperature_at_other_mu_star_K": {"0.10": 0.28, "0.16": 0}, "superconducting_temperature_anisotropic_K": 0.0, "sommerfeld_coefficient_with_phonon_enhancement_mJ_per_K2_per_mol_of_formula_units": 3.1, "states_of_both_spins_at_fermi_level_per_eV_per_atom": 0.17, "plasma_energy_eV": 5.2, "root_mean_square_fermi_speed_1e6_m_per_s": 0.88, "coupling_weighted_logarithmic_mean_phonon_energy_meV": 41, "coupling_weighted_root_mean_square_phonon_energy_meV": 50, "lambda_times_mean_square_phonon_energy_meV2": 790, "phonon_energy_below_which_half_of_lambda_lies_meV": 50, "highest_phonon_energy_meV": 82}, "ground_state": {"method": "r²SCAN", "program": "dft", "energy_above_hull_meV_per_atom": 2, "magnetic_order": "none"}, "run_times": {"this_property": ["r²SCAN single point, 2 runs (6 atoms): 5 s (144 k-points) and 10 s (1,125 k-points) on 4 vCPUs (Intel Xeon).", "r²SCAN relaxation (6 atoms, 605 k-points, 2 steps): 9 s on 4 vCPUs (Intel Xeon).", "r²SCAN DFPT electron–phonon coupling with its ground state, Boltzmann resistivity and Eliashberg equations (6 atoms, 288 k-points, 36-point q-mesh, 7,776-point fine k- and q-mesh): 36 min on 60 vCPUs (Intel Xeon).", "Together these used 36 vCPU-hours."]}}